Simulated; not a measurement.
{"step": "NH3* + Cl* → NH2* + HCl*", "face": "CoSi₂(111)", "about": "Part of a network of reactions for the thermal atomic layer deposition of CoSi2 on itself. The slab was cut from the crystal at rev-vdW-DF2's lattice (a = 5.349 Å), and is 10.7 Å thick, with its lowest 50% of atoms held and Si outermost. In rev-vdW-DF2 it had the lowest surface energy of 18 endings of 9 low-index faces that aren't polar, each in its smallest cell, at chemical potentials midway between those of the film's equilibria with its two neighbouring solids. In rev-vdW-DF2's tests of this slab with Cl, CO and an adatom, a finer k-mesh than the energies' moved an energy of adsorption by up to 0.02 eV (1.6%), a wider cell (where the site was the same) by 0.01 eV (1.2%), and more held layers by 0.09 eV (7.5%), where the percentages are of those energies' mean size.", "method": "Plane-wave PAW DFT in our DFT code. rev-vdW-DF2 made the structures and vibrations, from starts that learned potentials proposed, and r²SCAN+rVV10, optB88-vdW and RPBE are single points on those structures. optB88-vdW is close kin to rev-vdW-DF2, so their agreement shows little, and RPBE has no dispersion, so it binds large fragments too weakly. A star marks what is adsorbed. Each fragment is alone in its cell on a clean face, where a film that grows is crowded and rough. Energies are electronic, with no zero-point energy unless they say so. The slab is Co36Si72, with its lowest 54 atoms held, in a cell of 1.12 nm² by 27.5 Å, with a dipole correction. Its k-mesh is 2×2 shifted for structures and 3×3 shifted for energies, which are extrapolated from a Gaussian smearing of 0.2 eV. Each energy had a search for lower electronic states. rev-vdW-DF2's also tested for a magnet, and the other methods have spin only where it found one. Wavenumbers are with the slab held still, so by the reduced mass the stretch of a bond to one of its atoms is too low, by up to about half where that atom is much the lighter. Reactants and products are each at their lowest found, and apart, from runs that aren't among those timed here. Atoms count as bonded within 1.22 times the sum of their covalent radii plus 0.1 Å, and hollows of different stacking aren't told apart.", "search": "The learned potential PET-MAD began 18 scans and 40 guesses with the bonds half made, and refined the lowest, which it also tried at 24 other places. Another learned potential climbed from 32 copies of the lowest tops. DFT tried 3 of the lowest paths, and a lower one may exist. Moves between sites and conformers are taken to be faster than the step. One calculator jumped between all these structures, which is the likely cause of any warning on its trajectory's energy.", "known_errors": ["Against 15 barriers of small molecules on Ru, Rh, Ir and NiAl, derived from measurements (three are those of functionals that match molecular beams, one of them RPBE), the mean absolute error was 0.41 eV (46% of the mean size) in rev-vdW-DF2, 0.50 (55%) in r²SCAN+rVV10, 0.35 (39%) in optB88-vdW and 0.16 (18%) in RPBE. On average rev-vdW-DF2 put the 7 from the gas 0.56 eV (77%) too low, the 5 splittings on the surface 0.29 eV (31%) too low and the 3 recombinations 0.28 eV (22%) too high. In rev-vdW-DF2, 29 differences between them of over 0.2 eV (0.87 on average) were 58% off, and 86% had the right sign. So rev-vdW-DF2 missed our pass mark (0.2 eV and 25%, with differences under 50% off and 85% right in sign). RPBE met it. Trends between faces are barely tested. No measured case had a halogen, a precursor or a large ligand, or was on Mo or a silicide.", "A random 162 steps were searched again on PET-MAD alone, about three times as hard and from another seed. In rev-vdW-DF2 its top was over 0.1 eV lower (about 14% of a typical barrier) in 24, and that much higher in 11. Only 10 of the lower ones were converged saddles that lead to the products, and those were at most 0.5 eV lower.", "As a test of the program alone, VASP made r²SCAN+rVV10 single points on the same structures for 1099 steps of smaller fragments without spin. Its barriers differed from our DFT code's by a mean 0.004 eV (0.6% of their mean size), and by at most 0.03."], "outcome": "The top is a saddle that was converged on DFT's forces, with a negative curvature along its mode. DFT relaxations from its two sides gave the structures before and after it. Those could stop at 0.05 eV/Å, so either may be a shelf and no true minimum.", "top_above_the_reactants_eV": {"rev-vdW-DF2": 1.08, "r²SCAN+rVV10": 1.28, "optB88-vdW": 1.01, "RPBE": 0.95, "range": "0.33 eV, 31% of their mean size (0.27 eV without RPBE)"}, "reaction_energy_eV": {"rev-vdW-DF2": 0.73, "r²SCAN+rVV10": 0.9, "optB88-vdW": 0.69, "RPBE": 0.6, "range": "0.30 eV, 41% of their mean size (0.21 eV without RPBE)", "signs": "agree"}, "rates": {"about": "By transition-state theory, at kT/h over the highest in free energy of the top and the two sides, with no tunnelling, diffusion or count of equivalent paths. Where two fragments meet, a constant is per site, and is to be multiplied by both coverages. The adsorbate's atoms vibrate harmonically on a rigid slab, with imaginary modes and those under 50 cm⁻¹ raised to that, which understates the entropy of what is loosely bound.", "°C": [200, 300, 400], "forward": {"rev-vdW-DF2_zero_point_change_to_the_top_eV": -0.15, "rev-vdW-DF2_prefactor_over_the_top_at_300_°C_per_s": "1.0e+13", "log10_rate_constant_per_s": {"rev-vdW-DF2": [3.0, 4.8, 6.1], "r²SCAN+rVV10": [1.0, 3.1, 4.6], "optB88-vdW": [3.9, 5.5, 6.7], "RPBE": [4.5, 6.0, 7.1], "range": [3.5, 2.9, 2.5], "range_without_RPBE": [2.9, 2.4, 2.1]}}, "backward": {"rev-vdW-DF2_zero_point_change_to_the_top_eV": -0.02, "rev-vdW-DF2_prefactor_over_the_top_at_300_°C_per_s": "4.2e+12", "log10_rate_constant_per_s": {"rev-vdW-DF2": [9.1, 9.7, 10.1], "r²SCAN+rVV10": [8.7, 9.4, 9.9], "optB88-vdW": [9.4, 10.0, 10.4], "RPBE": [9.1, 9.7, 10.2], "range": [0.7, 0.6, 0.5], "range_without_RPBE": [0.7, 0.6, 0.5]}}}, "in_rev-vdW-DF2": {"apart": {"NH3*": "N to 1 Si", "Cl*": "Cl to 1 Co and 1 Si", "HCl*": "no bond to the slab", "NH2*": "N to 1 Co and 1 Si"}, "along_the_path": {"before": {"eV_against_the_top_on_the_structures_mesh": -1.27, "parting_N1–H2_Å": 1.04, "forming_H2–Cl5_Å": 2.34, "bonded": "N to 1 Si; Cl to 1 Si"}, "top": {"eV_against_the_top_on_the_structures_mesh": 0.0, "parting_N1–H2_Å": 1.91, "forming_H2–Cl5_Å": 1.33, "bonded": "N to 1 Si"}, "after": {"eV_against_the_top_on_the_structures_mesh": -0.44, "parting_N1–H2_Å": 3.15, "forming_H2–Cl5_Å": 1.33, "bonded": "N to 1 Co and 1 Si"}}, "at_the_top": {"bonds_to_the_slab_Å": {"N1–Si(s)": [1.77]}, "own_bonds_Å": {"N1–H3": 1.02, "N1–H4": 1.02, "H2–Cl5": 1.33}, "bader_charge_e": -0.71, "bader_charges_e": {"N1": -1.42, "H2": 0.32, "H3": 0.39, "H4": 0.39, "Cl5": -0.39}, "work_function_eV": {"clean": 5.15, "with_it": 5.14}, "largest_move_of_a_slab_atom_Å": 0.09, "wavenumbers_cm-1": "111i 15 44 74 142 350 427 588 629 633 767 1496 2348 3373 3478", "structure_Å": "N1 0.00 0.00 1.63; H2 -1.41 -0.84 2.60; H3 0.79 -0.52 2.01; H4 -0.07 0.94 2.02; Cl5 -2.41 -1.43 3.24; Si(s) -0.58 -0.33 -0.01"}}, "notes_on_the_results": {"doubts": ["The minimum just before the top, with the reactants side by side, lies 0.20 eV below them apart, so the barrier from there is that much higher."]}, "run_times": ["a search for a fragment's poses with the learned potential PET-MAD (112 atoms): 198 s on 16 vCPUs (AMD EPYC).", "a search for a step's saddles with the learned potential PET-MAD (113 atoms): 3,178 s on 16 vCPUs (AMD EPYC).", "rev-vdW-DF2 search for a saddle and its ends in our DFT code, with the learned potential PET-MAD choosing the steps (113 atoms): 1,211 s on 16 vCPUs (AMD EPYC).", "rev-vdW-DF2 relaxation of a slab in our DFT code (108 atoms): 32 s on 16 vCPUs (AMD EPYC).", "rev-vdW-DF2 single point on a slab in our DFT code, with a search for lower electronic states, 3 runs (108 to 113 atoms): 19 to 353 s each on 16 vCPUs (AMD EPYC).", "r²SCAN+rVV10 single point on a slab in our DFT code, with a search for lower electronic states, 2 runs (108 to 113 atoms): 115 to 224 s each on 16 vCPUs (AMD EPYC).", "optB88-vdW single point on a slab in our DFT code, with a search for lower electronic states, 2 runs (108 to 113 atoms): 45 to 69 s each on 16 vCPUs (AMD EPYC).", "RPBE single point on a slab in our DFT code, with a search for lower electronic states, 2 runs (108 to 113 atoms): 34 to 55 s each on 16 vCPUs (AMD EPYC).", "searches for saddles and their ends with a learned potential, and not DFT (113 atoms): 21 s on one shared H100.", "rev-vdW-DF2 force constants of an adsorbate by finite differences in our DFT code (113 atoms): 622 s on 16 vCPUs (AMD EPYC)."]}